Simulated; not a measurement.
{"molecule": "GeS", "what": "The cross section and rate for the ionisation of germanium monosulfide by electrons, with its polarisability, in the gas", "formula": "GeS", "about": "Each species is calculated as one molecule in vacuum, in its lowest form found. Molecules are chosen to fill series, and some have never been made.", "series": ["The ions of MS, in the gas"], "method": {"structure": "The lowest form found of the neutral, a singlet, from starts that the learned potential OrbMol-v2 proposed. It was relaxed in ωB97X-D3(BJ), in PySCF.", "cross_section": "The binary-encounter-Bethe (BEB) model of Kim and Rudd (Phys. Rev. A 50, 3954), a formula with no fitted constant, on the binding and kinetic energies of Hartree–Fock orbitals from PySCF 2.15.1. Those are in def2-TZVP. The level with the largest share (96%) of the orbital that ωB97X-D3(BJ)'s ion lacks is moved to ωB97M-V's vertical ionisation energy, as is any that lies above that, and the others keep Hartree–Fock's energies, which are often too deep. The rates depend strongly on those levels, so they're rougher than the peak. It's the total over all the ions that a collision gives, but leaves out excitation followed by autoionisation. Orbitals of like energies are listed together. Atoms beyond Ne have that basis uncontracted, and SBKJC core potentials, after Huo and Kim (Chem. Phys. Lett. 319, 576). Ionisation from those cores is left out.", "on_G₀W₀'s_levels": "The same sum, on ωB97X-D3(BJ)'s orbitals in that basis, with their binding energies from PySCF's G₀W₀ (density-fitted, by analytic continuation), and with no level moved. Each estimates a band of the photoelectron spectrum, without spin–orbit coupling, though beyond about 20 eV a real band often breaks up into satellites. Levels that DFT puts deeper than 40 eV only keep DFT's energies, and are marked so. A level's make-up is Löwdin's, in the free atoms' orbitals.", "dipole_and_polarisability": "ωB97M-V without its VV10 term, in PySCF, with all electrons in x2c-TZVPPall and diffuse functions. The polarisability is the electronic part alone, from the dipole in small static fields."}, "checks_against_measurements": ["On 13 measured peak cross sections of main-group molecules (etchants, CO2 and halides of Si, Ga, Ge and Sn), BEB on Hartree–Fock's levels is off by a mean of 1.54 Å² (20.6%), and it misses the limits that were set beforehand (20% in values, 50% in their differences, and 85% of those with the right sign). Its mean signed error is -9.8%, and its largest is 3.71 Å². Its differences between related molecules are 38% off, and 10 of the 11 that are clearly not zero have the right sign. On those 13, BEB on G₀W₀'s levels is off by 22.7%, and misses the limits too. On 7 more (alcohols, oxides of nitrogen and C2H2), which are too few to judge, the two are off by 12.5% and 20.6%, or 16.1% and 19.5% with a rough value for SiMe4.", "The rates, and the cross sections away from the peak, aren't checked.", "On 240 measured photoelectron bands up to 20 eV, of 50 small closed-shell molecules with no metal (matched in order), G₀W₀ is off by a mean of 0.24 eV (1.6%) and at most 1.0 eV, which passes the limit of 3% that was set beforehand. On 58 measured first bands of closed shells, many with heavy atoms, G₀W₀ is off by a mean of 0.15 eV (1.3%) and at most 0.5 eV, which passes the limit of 3% that was set beforehand. Radicals' aren't checked.", "On 16 measured polarisabilities (of hydrides, halides, three metallocenes and OsO4), ωB97M-V is off by a mean of 0.31 Å³ (3.6%), which passes the limit of 6% that was set beforehand, as do its trends. It had no case like this one, so this counts as unchecked."], "vertical_ionisation_energy_eV": {"ωB97M-V": 10.11, "PBE0-D3(BJ)": 10.17, "r²SCAN-D4": 10.3, "B2GP-PLYP-D3(BJ)": 10.25, "CCSD(T)": 10.32}, "Hartree–Fock_orbitals_[binding_eV,kinetic_eV,electrons]": [[10.2, 15.3, 4, "moved to the ionisation energy"], [10.4, 15.8, 2], [16.1, 12.2, 2], [25.3, 10.8, 2]], "BEB_cross_section_Å²": {"12 eV": 1.0, "15 eV": 2.53, "20 eV": 4.53, "30 eV": 6.68, "50 eV": 7.78, "70 eV": 7.6, "100 eV": 6.89, "200 eV": 4.95, "500 eV": 2.69, "1000 eV": 1.58}, "its_peak": {"eV": 53, "Å²": 7.79}, "BEB_rate_coefficient_for_Maxwellian_electrons_m³_per_s": {"kT = 2 eV": {"value": 4.3e-16, "with_the_methods'_highest_and_lowest_ionisation_energies": [3.9e-16, 4.3e-16]}, "kT = 3 eV": {"value": 3.1e-15, "with_the_methods'_highest_and_lowest_ionisation_energies": [2.9e-15, 3.1e-15]}, "kT = 5 eV": {"value": 1.7e-14, "with_the_methods'_highest_and_lowest_ionisation_energies": [1.6e-14, 1.7e-14]}, "kT = 10 eV": {"value": 7.2e-14, "with_the_methods'_highest_and_lowest_ionisation_energies": [6.9e-14, 7.2e-14]}}, "on_G₀W₀'s_levels": {"G₀W₀_levels_[binding_eV,kinetic_eV,electrons,make-up]": [[10.2, 15.8, 6, "66% S 3p, 25% Ge 4p"], [15.2, 12.2, 2, "53% Ge 4s, 26% S 3p"], [21.6, 10.7, 2, "68% S 3s"]], "BEB_cross_section_Å²": {"12 eV": 0.958, "15 eV": 2.46, "20 eV": 4.54, "30 eV": 6.85, "50 eV": 7.99, "70 eV": 7.8, "100 eV": 7.08, "200 eV": 5.08, "500 eV": 2.76, "1000 eV": 1.62}, "its_peak": {"eV": 54, "Å²": 8.01}, "BEB_rate_coefficient_for_Maxwellian_electrons_m³_per_s": {"kT = 2 eV": 4.2e-16, "kT = 3 eV": 3e-15, "kT = 5 eV": 1.7e-14, "kT = 10 eV": 7.3e-14}, "agreement": "Its first level, at 10.20 eV, is 1% above ωB97M-V's vertical ionisation energy without its spin–orbit shift. Its peak is 3% above that on Hartree–Fock's levels, and its rate at kT = 3 eV is 2% below theirs."}, "in_ωB97M-V": {"dipole_moment_D": 2.37, "mean_polarisability_Å³": 7.72}, "atoms_in_ωB97X-D3(BJ)_Å": "Ge 0.000 0.000 0.000; S -1.272 -1.525 -0.219", "run_times": ["ωB97X-D3(BJ) relaxations of a neutral species, with its vibrations, and its single points in four functionals and with spin–orbit coupling, and its ions at that structure, its Hartree–Fock orbitals and its dipole in small fields, in PySCF (2 atoms): 76 s on 4 vCPUs (AMD EPYC).", "ωB97X-D3(BJ) single points of a neutral and its cation, with the neutral's Hartree–Fock orbitals and G0W0 levels, in PySCF (2 atoms): 26 s on 4 vCPUs (Intel Xeon)."]}